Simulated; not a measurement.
{"formula": "Cs2AgNpI6", "space_group": "P-3m1", "property": "relaxed structure and formation energy", "method": {"name": "r²SCAN+U (U = 1 eV on Np)", "program": "dft", "known_error": "On 18 oxides and halides of Np and Pu in our tests, each left out of the fit of its elements' energies, it missed measured formation enthalpies by 0.04 eV per atom on average, but, partly against estimated enthalpies, it put some halides 0.05 to 0.27 too low."}, "notes": ["A learned potential took the relaxation's first steps, and DFT finished it. No distortion of lower symmetry was looked for, except any that an order of spins or orbitals brings, so the crystal may be unstable against one.", "The values with spin–orbit coupling rest on a further run, with no atom moved and the spins started along c. All the others leave it out.", "The hull is built from a list of measured and predicted phases of these elements, in the same method. Most of those were relaxed by a learned potential and then loosely by DFT, which in a few left the potential's cell as it was.", "The energies of the metals with a U, and of O₂, F₂ and Cl₂, each have a shift that is fitted to measured formation enthalpies.", "In our tests on halides, partly against estimated enthalpies, the method favoured trivalent Np too much, by up to 0.25 eV per atom, which bears on the energy above the hull.", "The formation energy is relative to bcc Cs, fcc Ag, Np's fitted energy and solid I₂.", "Our list of phases has no other structure of this formula, so none was compared.", "The moments on neptunium are the spins alone, without the orbital moment, which opposes the spin and is usually as large or larger. The real moments on neptunium, and their order, may be quite different, or they may vanish.", "Neptunium has no stable isotope, so this crystal is radioactive.", "The formation energy isn't corrected for spin–orbit coupling.", "In our tests on NpO₂ and PuO₂, the gap in r²SCAN+U was 0.9 to 1.4 eV too narrow (against the measured gaps in McCleskey et al., J. Appl. Phys. 113, 013515, 2013).", "With spin–orbit coupling a gap in r²SCAN+U is usually too narrow, so it needn't be nearer the real one than the gap without.", "r²SCAN+U can choose the wrong magnetic order, or give one to a crystal that really has none."], "caution": "Some of these results are doubtful; see the notes after them.", "values": {"formation_energy_eV_per_atom": -1.39, "energy_above_hull_meV_per_atom": 0, "band_gap_eV": 2.67, "gap_is_direct": false, "least_direct_gap_eV": 2.71, "density_g_per_cm3": 5.02, "volume_Å3_per_atom": 45.38, "magnetic_order": "ferromagnetic", "kind_of_order_is_decided_in_this_method": false, "net_moment_μB_per_formula_unit": 4.0, "band_gap_with_spin_orbit_eV": 2.51, "dimensions_of_bonding": 3, "is_polar": false, "nearest_neighbours_Å": {"Ag–I": 3.08, "Np–I": 3.12, "Cs–I": 4.27}, "neighbours": {"Cs": "12 I (6 at 4.27, 3 at 4.31 and 3 at 4.35 Å) [CsI₁₂ anticuboctahedron]", "Ag": "6 I at 3.08 Å [AgI₆ octahedron]", "Np": "6 I at 3.12 Å [NpI₆ octahedron]", "I": "1 Ag at 3.08 Å, 1 Np at 3.12 Å and 4 Cs (2 at 4.27, 1 at 4.31 and 1 at 4.35 Å)"}, "shortest_distances_of_other_pairs_Å": {"Ag–Np": 3.6}, "lowest_mixture_of_other_formulas": [{"formula": "Cs2NpI5", "space_group": "Pnma", "share_of_atoms": 0.8, "formation_energy_eV_per_atom": -1.659, "structure_is_by_analogy": true}, {"formula": "AgI", "space_group": "P6_3mc", "share_of_atoms": 0.2, "formation_energy_eV_per_atom": -0.311, "structure_is_from": "the Materials Project"}], "energy_above_that_mixture_meV_per_atom": 0}, "structure": {"cell": {"a": 8.531, "c": 7.2}, "sites": [["Cs", "2d", "1/3", "2/3", 0.2508], ["Ag", "1a", 0, 0, 0], ["Np", "1b", 0, 0, 0.5], ["I", "6i", 0.1705, 0.8295, 0.7549]], "relaxed_in": "r²SCAN+U (U = 1 eV on Np)", "before_relaxation": {"source": "a calculated one from the Alexandria database", "space_group": "P-3m1", "cell": {"a": 8.581, "c": 7.228}, "sites": [["Cs", "2d", "1/3", "2/3", 0.2531], ["Ag", "1a", 0, 0, 0], ["Np", "1b", 0, 0, 0.5], ["I", "6i", 0.1692, 0.8308, 0.752]]}}, "notes_on_the_results": {"notes": ["Another state ties with parallel spins, which are shown by convention.", "Through its 6 I, Ag shares faces with 2 Np. Through its 6 I, Np shares faces with 2 Ag. That count leaves out Cs.", "The magnetic order is undecided, since the lowest states are too close to rank with confidence. The spins lie 7.2 Å or more apart and hardly couple, so they would be paramagnetic at all but the lowest temperatures.", "Occupations of the f shells' natural orbitals, out of 1 for each spin, with U = 1 eV on Np: Np, majority 1.00 × 3, 0.99, 0.04 × 2, 0.01 and minority 0.04 × 2, 0.03, 0.01 × 3, 0.00. These 5f orbitals are found without spin–orbit coupling, which would mix them, so the real states are combinations of them.", "The electrons with a U may settle in several states, and this is the lowest that a search found in this cell.", "The band gap is indirect, from K to a point near k = (0, 0, 0.24). Both edges of the gap belong to the majority spin. The least direct gap within one spin lies at M. Here k is in the reciprocal axes of the conventional cell."]}, "run_times": {"relaxation_and_ground_state": ["The learned potential PET-OMat, first guess at the structure, which DFT may not use (10 atoms): 8 s on 4 vCPUs (Intel Xeon).", "r²SCAN+U single point, 8 runs (spin-polarised): from 38 s (10 atoms, 36 k-points, light settings) to 2.1 min (10 atoms, 48 k-points, light settings) on 4 vCPUs (Intel Xeon), summing to 8.7 min.", "r²SCAN+U single point, 2 runs (20 atoms, spin-polarised, light settings): 77 s (18 k-points) and 96 s (24 k-points) on 16 vCPUs (Intel Xeon).", "r²SCAN+U search for the lowest filling of the orbitals, 2 runs (10 atoms, 9 k-points, spin-polarised, light settings): 23 to 41 s each on 4 vCPUs (Intel Xeon).", "r²SCAN+U relaxation, 4 runs (spin-polarised): from 65 s (10 atoms, 5×5×5 k-mesh, 2 steps) to 10 min (20 atoms, 72 k-points, 2 steps) on 16 vCPUs (Intel Xeon), summing to 15 min.", "r²SCAN+U single point with band energies, 2 runs (10 atoms, 144 k-points, spin-polarised): 41 s (bands at 28 k-points) and 63 s (bands at 53 k-points) on 16 vCPUs (Intel Xeon).", "r²SCAN+U single point with band energies (10 atoms, 18 k-points, bands at 13 k-points, spin-polarised): 83 s on 4 vCPUs (Intel Xeon).", "r²SCAN+U+SOC single point with band energies, 2 runs (10 atoms, 18 k-points): 1.8 min (bands at 13 k-points) and 7.5 min (with a search for the band edges over many further k-points) on 16 vCPUs (Intel Xeon).", "Together these used 8.4 vCPU-hours."]}}